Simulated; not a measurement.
{"formula": "Ca2In3Ga", "space_group": "Pmm2", "property": "optical response and colour of a metal", "method": {"name": "r²SCAN", "program": "dft", "known_error": "In our tests on 21 metals, its reflectance near 633 nm missed the measured one by 4 percentage points in the median, but by 19 to 28 in copper, TiN and AuAl₂, and in an earlier test by 38 in VN."}, "notes": ["The spectrum is that of independent particles, without local fields or spin–orbit coupling. The free electrons' damping isn't calculated, but taken as 0.1 eV. The transitions between bands are smeared by 0.1 eV, and their lifetimes, which would smooth peaks and dips, are left out.", "A reflectance is a flat surface's at normal incidence, and the colour is that of its mirror reflection in daylight. They and ε are means over polarisations. The film is free-standing and has that mean ε, and the sunlight is AM1.5G. The sphere is far smaller than the wavelength, and a value for a range is a mean over photon energy. The dip is the lowest clear local minimum from 390 to 750 nm, and its place is only rough.", "The lowest plasmon is taken as the first energy at which ε₁ rises through zero with an ε₂ under 2, or under 5 if that zero is sharp. The strongest peak of energy loss can lie far higher. Over 8 eV ε₁ often grazes zero, so the plasmon can be many eV wide, and another zero could have counted. Its energy hasn't been tested against measurement."], "structure": {"cell": {"a": 3.909, "b": 4.789, "c": 8.298}, "sites": [["Ca", "1a", 0, 0, 0], ["Ca", "1b", 0, 0.5, 0.4836], ["In", "1c", 0.5, 0, 0.3176], ["In", "1c", 0.5, 0, 0.6595], ["In", "1d", 0.5, 0.5, 0.8367], ["Ga", "1d", 0.5, 0.5, 0.1607]], "relaxed_in": "r²SCAN", "starting_structure": "a calculated one from the Alexandria database"}, "values": {"unscreened_plasma_energy_of_free_electrons_eV": 5.67, "least_unscreened_plasma_energy_over_polarisations_eV": 4.77, "polarisation_of_plasmon_and_onset": "along a", "lowest_plasmon_eV": 12.05, "interband_onset_eV": null, "reflectance_percent": {"450 nm": 53, "550 nm": 66, "633 nm": 72, "650 nm": 71}, "permittivity_at_633_nm": {"ε1": -12, "ε2": 27}, "dip_in_reflectance": {"wavelength_nm": 430, "reflectance_percent": 51}, "interband_ε2": {"0.5 eV": 24, "0.75 eV": 10, "1 eV": 9.3, "1.25 eV": 13, "1.5 eV": 17, "2 eV": 23, "3 eV": 12, "5 eV": 4.5}, "plasmonic_quality_−ε1/ε2_at_633_nm": 0.44, "colour_CIELAB": {"L*": 85, "a*": 1, "b*": 11, "C*": 11}, "sunlight_absorbed_by_an_opaque_piece_percent": 35, "daylight_through_a_10_nm_film_percent": 25, "width_of_hyperbolic_range_eV": 0.0, "absorption_of_a_small_sphere_in_water_um2_per_um3": {"400 to 700 nm": 22, "700 to 1350 nm": 4.7}, "mean_interband_ε2_from_800_to_2500_nm": 13}, "ground_state": {"method": "r²SCAN", "program": "dft", "energy_above_hull_meV_per_atom": 108, "magnetic_order": "none"}, "notes_on_the_results": {"notes": ["The free electrons' plasma energy is 5.67 eV (7.0 along a, 5.0 along b and 4.8 along c). The plasmon is given for light polarised along a, where the crystal conducts best. That polarisation's ε₁ first rises through zero at 4.69 eV, but with an ε₂ of 3.5 that is too damped to count as a plasmon. With such a loss a zero counts only if its width is under a fifth of its energy, and this one's width is 2.01 eV. The lowest zero that is sharp, or has little loss, is the plasmon at 12.05 eV.", "Up to 8 eV, the mean ε₂ of the transitions between bands has a local peak of 33 at 1.8 eV. For light polarised along a, the ε₂ of the transitions between bands is already over 1 at 0.3 eV, the lowest energy that is looked at, so no onset is given. A clear window, in which it stays under 1 just above the plasmon, is looked for only where the plasmon lies under 5 eV.", "At 633 nm, depending on the polarisation, it reflects 77% along a, 68% along b and 70% along c, a contrast of 9 points.", "The absorption of a small sphere of it in water has no strong, clear peak between 0.5 and 5 eV, but rises to 92 μm² per μm³ by 5 eV. The sphere's plasmon needs ε₁ near −3.5 and a small ε₂.", "From 1.01 eV to 1.86 eV, ε₁ is negative for one polarisation and positive for another, and that is the widest of several such stretches. But to count as hyperbolic it has to be larger in size than ε₂ in both, and no such range is 0.05 eV wide. Within that stretch it comes nearest at 1.60 eV, where ε is −17 + 11i along a, 17 + 24i along b and 20 + 28i along c."]}, "run_times": {"this_property": ["r²SCAN single point with independent-particle optics (6 atoms, 392 k-points, 196-point k-mesh for the optics, 92 bands, k·p interpolation between the k-points): 1.9 min on 4 vCPUs (Intel Xeon)."]}}